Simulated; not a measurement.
{"material": "Zr on InGaP₂(001)", "family": "semiconductors under one contact", "design": {"semiconductor": "InGaP2", "face": "(001)", "contact": "Zr"}, "name": "Zr on InGaP₂(001)", "semiconductor": "InGaP2", "semiconductor_face": "(001)", "contact": "Zr", "contact_structure": "hcp", "contact_space_group": "P6_3/mmc", "spin": "none, so any magnetic order is left out", "terminating_element": null, "segregated_element": null, "method": "Periodic cells of alternating semiconductor and contact, each with two interfaces and its own orientation of the contact, which takes the strain. The learned potential PET-MAD chose each cell's endings and arrangement. Our DFT code then relaxed all but the semiconductor's middle in r²SCAN (PAW, 480 eV). A barrier joins r²SCAN's Fermi level to the bulk's HSE06 band edges through the electrostatic potential in that middle, with spin–orbit coupling in the valence edge. It and the interface energy are means of the cell's two interfaces. The interface energy is against the bulk semiconductor and the strained contact, whose strain energy is the learned potential's, at the chemical potentials given, which are in the middle of any range that is left free, and against the pure element for any added atoms. That with no reservoir has each cell at the potentials that favour it least, of those that the two crystals allow with the difference between the two mixed elements held as given. A relaxation has settled once its forces are under 0.12 eV/Å and the next step promises under 0.03 eV, or once they are under 0.35 eV/Å and two steps have gained under 0.03 eV.", "check_against_measurements": {"summary": "The calculated electron barriers were compared with 84 published values, for cleanly laid metals and a few silicides on 16 semiconductors, and their difference between two semiconductors under one contact was 0.42 eV off (root mean square), or 0.38 eV without two partly finished cases. Diamond, SiC, GaN and ZnO were then set aside, as their barriers had been 0.6 to 1.2 eV off in separate checks of changing the contact, and on the other eleven it was 0.30 eV off, against 0.58 eV for predicting none, with barriers that were 0.16 eV too low on average, and nearly 0.4 eV on ZnS, ZnTe and CdTe. The difference between two contacts on one III–V crystal was worse than predicting none, and so was that between two nitrides or other such compounds on Si or Ge. On Ge, counting a later comparison, six of the seven contacts that were calculated under 0.35 eV measure 0.49 to 0.60. The ordered alloys, InAs, GaSb, AlSb, AlP, BP, BAs, BeTe, CdSe, the polar faces of CdS, compound contacts on any of these but Si and Ge, hole barriers, interface energies and the effect of changing the face are unchecked.", "properties": {"electron barrier": {"bar": "missed, with an error in a change of 0.42 eV, against a bar of 0.40 and 1.50 for predicting no change, once two partly finished cases are counted", "least_change_taken_as_resolved": "0.45 eV"}}, "failed": {"a barrier's change between two contacts on one III–V crystal": "an error in a change of 0.22 eV, against a bar of 0.40 and 0.17 for predicting no change", "a barrier's change between two nitrides or other such compounds on Si or Ge": "an error in a change of 0.36 eV, against a bar of 0.40 and 0.26 for predicting no change"}}, "notes": ["every interface is clean and at 0 K; the search lets the outer 3 to 4 Å of each crystal mix, which for a reactive metal can take up most or all of the contact, as that may be only 11 Å thick", "the search is short and can miss the lowest arrangement, and the barriers have no image lowering or band bending", "the k-mesh is shifted to leave out the zone's centre, so states at a band's very edge aren't sampled; a negative barrier means that the Fermi level lies in the band, and its size is rough", "VASP supplied the band edges' small steps from the k-mesh to the true extrema, and the spin–orbit shift", "the two mixed elements' chemical potentials differ as the energies of formation of InP and GaP do, or as nearly as the contact allows", "InGaP₂ is an ordered crystal, which stands for the alloy with equal parts"], "caution": "Some of these results are doubtful; see the notes after them.", "electron_barrier_eV": 0.56, "hole_barrier_eV": 1.18, "hse06_band_gap_eV": 1.73, "interface_energy_J_per_m2": -2.19, "interface_energy_with_no_reservoir_J_per_m2": -1.94, "values_are": "means over the cells", "cells_without_a_result": 0, "barrier_standard_error_eV": 0.13, "barrier_standard_error_is": "from the difference between a cell's two interfaces", "chemical_potentials_against_the_elements_eV": {"In": -0.35, "Ga": -0.64, "P": -0.35, "Zr": 0.0}, "cells": [{"contact_face": "(0001)", "contact_strains_percent": [4.7, 0.7], "area_angstrom2": 48.0, "formula": "Ga12In12P29Zr35", "electron_barrier_eV": 0.58, "hole_barrier_eV": 1.16, "interface_energy_J_per_m2": -2.29, "rough_electron_barriers_at_the_semiconductors_upper_and_lower_faces_from_the_field_in_its_middle_eV": [0.79, 0.36], "k_mesh": [6, 4, 1], "largest_force_eV_per_angstrom": 0.105, "relaxation_settled": true, "thickest_mixed_layer_angstrom": 3.5, "contact_atoms": 35, "contact_atoms_over_3.6_angstrom_from_the_semiconductors": 15, "structure_from_the_learned_potential": {"lattice_angstrom": [[4.002, 4.002, 0.0], [-8.004, 4.002, 0.0], [-1.871, 1.591, 41.392]], "species": ["Zr", "Zr", "Zr", "Zr", "Zr", "P", "P", "P", "Zr", "Zr", "Zr", "Zr", "Zr", "In", "In", "In", "P", "P", "P", "Ga", "Ga", "Ga", "P", "P", "P", "In", "In", "In", "P", "P", "P", "Ga", "Ga", "Ga", "P", "P", "P", "In", "In", "In", "P", "P", "P", "Ga", "Ga", "Ga", "P", "P", "P", "In", "In", "In", "P", "P", "P", "Ga", "Ga", "Zr", "P", "P", "Zr", "P", "Zr", "Zr", "Zr", "Ga", "P", "P", "Zr", "Zr", "Zr", "Zr", "Zr", "Zr", "Zr", "Zr", "Zr", "Zr", "Zr", "Zr", "Zr", "Zr", "Zr", "Zr", "Zr", "Zr", "Zr", "Zr"], "cartesian_positions_angstrom": [[-4.87, 3.25, -15.544], [0.572, 1.723, -15.333], [1.643, 4.714, -15.325], [-4.086, 6.38, -15.327], [-1.755, 4.116, -15.305], [0.125, 3.858, -13.423], [-3.828, 4.268, -13.293], [-0.201, 0.214, -13.211], [-2.163, 6.472, -12.795], [-1.864, 2.38, -12.716], [-5.893, 6.004, -12.721], [-4.298, 4.156, -10.633], [-7.69, 4.026, -10.564], [-1.714, 5.445, -10.077], [1.813, 2.623, -9.863], [-2.042, 1.969, -9.832], [-3.937, 6.007, -8.539], [-4.037, 2.07, -8.278], [-0.02, 1.934, -8.263], [-4.014, 4.086, -7.02], [0.033, -0.066, -7.003], [-0.002, 4.013, -7.002], [-5.991, 4.004, -5.713], [2.014, 3.987, -5.735], [-2.008, 4.013, -5.731], [-2.001, 6.003, -4.164], [2.001, 2.001, -4.164], [-2.001, 2.001, -4.164], [-4.002, 2.001, -2.616], [-4.002, 6.003, -2.616], [0.0, 2.001, -2.616], [-4.002, 4.002, -1.308], [0.0, 0.0, -1.308], [0.0, 4.002, -1.308], [-6.003, 4.002, 0.0], [2.001, 4.002, 0.0], [-2.001, 4.002, 0.0], [-2.001, 6.003, 1.549], [2.001, 2.001, 1.549], [-2.001, 2.001, 1.549], [-4.002, 2.001, 3.098], [-4.002, 6.003, 3.098], [0.0, 2.001, 3.098], [-4.002, 4.002, 4.406], [0.0, 0.0, 4.406], [0.0, 4.002, 4.406], [-6.002, 4.051, 5.708], [1.994, 3.963, 5.757], [-1.995, 3.94, 5.69], [-2.088, 5.983, 7.116], [-1.902, 1.981, 7.296], [1.975, 1.979, 7.385], [-4.098, 2.206, 8.674], [-3.915, 6.197, 8.857], [-0.018, 1.861, 8.996], [0.118, 4.088, 9.616], [-4.119, 4.233, 10.156], [-2.046, 6.31, 10.758], [1.878, 3.843, 11.122], [-1.838, 3.79, 11.121], [-0.554, 1.722, 12.004], [-6.496, 4.251, 12.518], [0.057, 4.691, 12.785], [-3.862, 3.827, 12.95], [-4.943, 6.657, 13.037], [-2.174, 6.08, 13.761], [0.65, 2.706, 14.162], [-2.375, 2.057, 14.179], [-6.724, 4.532, 15.259], [2.053, 4.063, 15.809], [-4.339, 2.419, 15.924], [-1.133, 3.37, 15.948], [-3.756, 5.574, 15.961], [-0.53, 1.381, 18.322], [-5.495, 6.202, 18.39], [-2.966, 3.838, 18.457], [0.263, 4.656, 18.432], [-2.233, 7.085, 18.32], [2.049, 4.054, 20.929], [-6.784, 4.829, 20.924], [-4.407, 2.442, 20.939], [-1.159, 3.204, 20.937], [-3.563, 5.657, 20.914], [-0.66, 1.448, 23.487], [-5.347, 6.254, 23.446], [-3.025, 3.837, 23.474], [0.218, 4.578, 23.477], [-2.148, 6.942, 23.484]]}, "structure_relaxed_in_r2scan": {"lattice_angstrom": [[4.002, 4.002, 0.0], [-8.004, 4.002, 0.0], [-1.909, 1.613, 41.344]], "species": ["Zr", "Zr", "Zr", "Zr", "Zr", "P", "P", "P", "Zr", "Zr", "Zr", "Zr", "Zr", "In", "In", "In", "P", "P", "P", "Ga", "Ga", "Ga", "P", "P", "P", "In", "In", "In", "P", "P", "P", "Ga", "Ga", "Ga", "P", "P", "P", "In", "In", "In", "P", "P", "P", "Ga", "Ga", "Ga", "P", "P", "P", "In", "In", "In", "P", "P", "P", "Ga", "Ga", "Zr", "P", "P", "Zr", "P", "Zr", "Zr", "Zr", "Ga", "P", "P", "Zr", "Zr", "Zr", "Zr", "Zr", "Zr", "Zr", "Zr", "Zr", "Zr", "Zr", "Zr", "Zr", "Zr", "Zr", "Zr", "Zr", "Zr", "Zr", "Zr"], "cartesian_positions_angstrom": [[-4.841, 3.254, -15.585], [0.552, 1.759, -15.325], [1.682, 4.67, -15.328], [-4.067, 6.383, -15.333], [-1.746, 4.125, -15.319], [0.108, 3.908, -13.402], [-3.851, 4.314, -13.327], [-0.186, 0.222, -13.221], [-2.138, 6.461, -12.797], [-1.876, 2.371, -12.731], [-5.933, 6.084, -12.747], [-4.182, 4.221, -10.695], [-7.801, 3.99, -10.61], [-1.676, 5.54, -10.074], [1.768, 2.56, -9.885], [-2.061, 1.94, -9.878], [-3.953, 6.012, -8.512], [-4.002, 2.031, -8.25], [-0.057, 1.967, -8.256], [-4.025, 4.061, -7.038], [0.036, -0.045, -7.025], [-0.006, 4.005, -6.969], [-5.996, 4.004, -5.714], [2.025, 3.984, -5.721], [-2.027, 4.015, -5.716], [-2.001, 6.003, -4.164], [2.001, 2.001, -4.164], [-2.001, 2.001, -4.164], [-4.002, 2.001, -2.616], [-4.002, 6.003, -2.616], [0.0, 2.001, -2.616], [-4.002, 4.002, -1.308], [0.0, 0.0, -1.308], [0.0, 4.002, -1.308], [-6.003, 4.002, 0.0], [2.001, 4.002, 0.0], [-2.001, 4.002, 0.0], [-2.001, 6.003, 1.549], [2.001, 2.001, 1.549], [-2.001, 2.001, 1.549], [-4.002, 2.001, 3.098], [-4.002, 6.003, 3.098], [0.0, 2.001, 3.098], [-4.002, 4.002, 4.406], [0.0, 0.0, 4.406], [0.0, 4.002, 4.406], [-6.004, 4.047, 5.7], [1.999, 3.962, 5.741], [-1.997, 3.951, 5.685], [-2.11, 5.989, 7.142], [-1.892, 1.975, 7.283], [1.967, 1.979, 7.382], [-4.076, 2.143, 8.65], [-3.949, 6.144, 8.884], [-0.014, 1.85, 8.966], [0.08, 4.052, 9.651], [-4.027, 4.122, 10.133], [-2.092, 6.33, 10.767], [1.859, 3.892, 11.136], [-1.834, 3.784, 11.161], [-0.595, 1.715, 12.152], [-6.511, 4.23, 12.522], [0.071, 4.689, 12.806], [-3.865, 3.876, 12.962], [-4.918, 6.688, 13.034], [-2.152, 6.107, 13.74], [0.699, 2.724, 14.198], [-2.426, 2.076, 14.221], [-6.715, 4.527, 15.261], [2.069, 4.066, 15.835], [-4.383, 2.451, 15.956], [-1.139, 3.388, 15.956], [-3.727, 5.572, 15.955], [-0.504, 1.386, 18.308], [-5.481, 6.212, 18.391], [-2.941, 3.874, 18.453], [0.293, 4.673, 18.422], [-2.25, 7.117, 18.317], [2.047, 4.073, 20.897], [-6.782, 4.833, 20.921], [-4.401, 2.447, 20.9], [-1.152, 3.214, 20.91], [-3.56, 5.663, 20.904], [-0.711, 1.495, 23.45], [-5.314, 6.295, 23.405], [-3.052, 3.85, 23.451], [0.223, 4.576, 23.45], [-2.118, 6.898, 23.443]]}}, {"contact_face": "(0001)", "contact_strains_percent": [0.7, -3.1], "area_angstrom2": 80.1, "formula": "Ga20In20P46Zr52", "electron_barrier_eV": 0.54, "hole_barrier_eV": 1.2, "interface_energy_J_per_m2": -2.09, "rough_electron_barriers_at_the_semiconductors_upper_and_lower_faces_from_the_field_in_its_middle_eV": [0.69, 0.39], "k_mesh": [6, 2, 1], "largest_force_eV_per_angstrom": 0.068, "relaxation_settled": true, "thickest_mixed_layer_angstrom": 2.7, "contact_atoms": 52, "contact_atoms_over_3.6_angstrom_from_the_semiconductors": 18, "structure_from_the_learned_potential": {"lattice_angstrom": [[4.002, 4.002, 0.0], [-12.006, 8.004, 0.0], [0.369, -3.041, 38.217]], "species": ["Zr", "Zr", "Zr", "Zr", "Zr", "Zr", "Zr", "Zr", "Zr", "P", "P", "P", "P", "P", "Zr", "Zr", "Zr", "Zr", "Zr", "Zr", "Zr", "Zr", "Zr", "In", "In", "In", "In", "In", "P", "P", "P", "P", "P", "Ga", "Ga", "Ga", "Ga", "Ga", "P", "P", "P", "P", "P", "In", "In", "In", "In", "In", "P", "P", "P", "P", "P", "Ga", "Ga", "Ga", "Ga", "Ga", "P", "P", "P", "P", "P", "In", "In", "In", "In", "In", "P", "P", "P", "P", "P", "Ga", "Ga", "Ga", "Ga", "Ga", "P", "P", "P", "P", "P", "In", "In", "In", "In", "In", "P", "P", "P", "P", "Ga", "P", "Ga", "Ga", "Ga", "Zr", "Zr", "Ga", "Zr", "Zr", "Zr", "Zr", "P", "Zr", "P", "P", "P", "P", "P", "Zr", "Zr", "Zr", "Zr", "Zr", "Zr", "Zr", "Zr", "Zr", "Zr", "Zr", "Zr", "Zr", "Zr", "Zr", "Zr", "Zr", "Zr", "Zr", "Zr", "Zr", "Zr", "Zr", "Zr", "Zr", "Zr", "Zr"], "cartesian_positions_angstrom": [[-11.13, 8.441, -15.589], [-2.424, 7.927, -15.491], [-8.812, 6.145, -15.595], [-1.505, 2.724, -15.456], [-0.346, 5.584, -15.462], [-3.628, 5.09, -15.451], [-7.956, 9.329, -15.413], [1.839, 3.433, -15.356], [-5.841, 7.219, -15.424], [-0.068, 3.522, -13.448], [-3.997, 7.292, -13.427], [-3.966, 3.33, -13.421], [-8.112, 11.329, -13.368], [-7.86, 7.376, -13.394], [-9.817, 9.226, -12.834], [-2.005, 5.455, -12.797], [-6.063, 9.455, -12.764], [-5.929, 5.44, -12.751], [1.834, 5.16, -12.746], [-3.848, 7.202, -10.809], [-4.178, 3.323, -10.809], [-7.714, 11.435, -10.79], [-8.199, 7.47, -10.757], [1.758, 2.121, -10.058], [-1.872, 4.966, -9.881], [-1.858, 1.666, -9.873], [-5.941, 9.171, -9.804], [-6.071, 5.419, -9.791], [-8.056, 10.046, -8.46], [-3.936, 5.996, -8.411], [-0.008, 5.989, -8.387], [-8.05, 6.085, -8.319], [0.026, 1.951, -8.225], [-8.024, 8.092, -7.025], [-4.002, 4.002, -7.04], [-4.0, 8.013, -7.025], [0.035, -0.04, -6.973], [0.014, 4.011, -7.006], [-9.985, 7.997, -5.7], [-1.999, 8.007, -5.736], [-6.01, 8.012, -5.747], [2.016, 3.995, -5.714], [-2.002, 4.0, -5.732], [-6.003, 10.005, -4.164], [-2.001, 6.003, -4.164], [-6.003, 6.003, -4.164], [2.001, 2.001, -4.164], [-2.001, 2.001, -4.164], [-8.004, 6.003, -2.616], [0.0, 6.003, -2.616], [-4.002, 6.003, -2.616], [-8.004, 10.005, -2.616], [0.0, 2.001, -2.616], [-8.004, 8.004, -1.308], [-4.002, 4.002, -1.308], [-4.002, 8.004, -1.308], [0.0, 0.0, -1.308], [0.0, 4.002, -1.308], [-10.005, 8.004, 0.0], [-2.001, 8.004, 0.0], [-6.003, 8.004, 0.0], [2.001, 4.002, 0.0], [-2.001, 4.002, 0.0], [-6.003, 10.005, 1.549], [-2.001, 6.003, 1.549], [-6.003, 6.003, 1.549], [2.001, 2.001, 1.549], [-2.001, 2.001, 1.549], [-8.004, 6.003, 3.098], [0.0, 6.003, 3.098], [-4.002, 6.003, 3.098], [-8.004, 10.005, 3.098], [0.0, 2.001, 3.098], [-8.004, 8.004, 4.406], [-4.002, 4.002, 4.406], [-4.002, 8.004, 4.406], [0.0, 0.0, 4.406], [0.0, 4.002, 4.406], [-9.994, 7.981, 5.712], [-2.019, 7.988, 5.72], [-6.027, 8.031, 5.743], [1.994, 4.003, 5.74], [-1.969, 3.979, 5.675], [-6.188, 6.009, 7.224], [-9.937, 9.971, 7.276], [-2.002, 5.955, 7.256], [-6.064, 10.041, 7.334], [-2.066, 2.012, 7.304], [-4.161, 5.657, 8.744], [0.053, 2.055, 8.789], [-8.017, 9.978, 8.961], [-8.104, 5.828, 9.008], [-3.085, 3.382, 9.382], [-1.08, 6.058, 9.752], [-4.877, 7.742, 10.028], [-7.449, 7.988, 10.072], [-11.219, 8.575, 10.657], [-5.932, 4.471, 10.498], [-0.336, 3.704, 10.75], [2.294, 4.991, 10.686], [-3.183, 5.77, 11.245], [-8.886, 10.31, 11.561], [-9.35, 6.68, 11.734], [0.316, 6.557, 12.098], [-3.821, 8.422, 12.348], [-6.22, 7.079, 12.472], [1.38, 4.055, 12.864], [-1.672, 4.444, 12.955], [-4.868, 4.838, 13.111], [-10.228, 8.756, 13.184], [-6.974, 9.521, 13.204], [-0.706, 1.906, 13.477], [-2.477, 6.908, 14.138], [-4.833, 9.043, 14.759], [-8.113, 8.062, 14.92], [-7.068, 11.329, 15.098], [-0.067, 4.899, 14.998], [2.059, 2.634, 14.972], [-3.217, 3.797, 15.006], [-5.797, 5.932, 15.323], [0.841, 5.842, 17.717], [-0.282, 2.55, 16.959], [-5.321, 3.914, 17.382], [-2.233, 4.951, 17.545], [-7.809, 6.335, 17.596], [-4.287, 7.287, 17.445], [-9.91, 8.603, 17.645], [-6.74, 9.276, 17.516], [2.962, 3.594, 17.676], [-0.33, 4.526, 20.146], [-1.27, 1.558, 20.063], [-2.522, 6.82, 20.111], [-3.557, 3.822, 20.202], [-4.851, 9.011, 20.158], [-5.75, 5.942, 19.962], [-7.13, 11.255, 20.196], [-8.006, 8.133, 20.184], [1.784, 2.35, 20.16]]}, "structure_relaxed_in_r2scan": {"lattice_angstrom": [[4.002, 4.002, 0.0], [-12.006, 8.004, 0.0], [0.329, -2.973, 38.148]], "species": ["Zr", "Zr", "Zr", "Zr", "Zr", "Zr", "Zr", "Zr", "Zr", "P", "P", "P", "P", "P", "Zr", "Zr", "Zr", "Zr", "Zr", "Zr", "Zr", "Zr", "Zr", "In", "In", "In", "In", "In", "P", "P", "P", "P", "P", "Ga", "Ga", "Ga", "Ga", "Ga", "P", "P", "P", "P", "P", "In", "In", "In", "In", "In", "P", "P", "P", "P", "P", "Ga", "Ga", "Ga", "Ga", "Ga", "P", "P", "P", "P", "P", "In", "In", "In", "In", "In", "P", "P", "P", "P", "P", "Ga", "Ga", "Ga", "Ga", "Ga", "P", "P", "P", "P", "P", "In", "In", "In", "In", "In", "P", "P", "P", "P", "Ga", "P", "Ga", "Ga", "Ga", "Zr", "Zr", "Ga", "Zr", "Zr", "Zr", "Zr", "P", "Zr", "P", "P", "P", "P", "P", "Zr", "Zr", "Zr", "Zr", "Zr", "Zr", "Zr", "Zr", "Zr", "Zr", "Zr", "Zr", "Zr", "Zr", "Zr", "Zr", "Zr", "Zr", "Zr", "Zr", "Zr", "Zr", "Zr", "Zr", "Zr", "Zr", "Zr"], "cartesian_positions_angstrom": [[-11.109, 8.408, -15.666], [-2.348, 7.92, -15.44], [-8.719, 6.092, -15.557], [-1.447, 2.707, -15.42], [-0.301, 5.68, -15.418], [-3.634, 5.078, -15.458], [-7.961, 9.331, -15.412], [1.784, 3.458, -15.385], [-5.82, 7.287, -15.411], [-0.06, 3.586, -13.42], [-4.013, 7.339, -13.407], [-4.005, 3.415, -13.385], [-8.141, 11.298, -13.422], [-7.853, 7.476, -13.379], [-9.921, 9.24, -12.87], [-1.979, 5.463, -12.804], [-6.07, 9.56, -12.805], [-5.986, 5.521, -12.76], [1.916, 5.108, -12.708], [-3.904, 7.256, -10.802], [-4.187, 3.476, -10.789], [-7.787, 11.502, -10.855], [-8.099, 7.549, -10.792], [1.738, 2.132, -10.129], [-1.829, 5.083, -9.884], [-1.817, 1.918, -9.89], [-5.928, 9.34, -9.838], [-6.112, 5.459, -9.796], [-8.052, 10.037, -8.473], [-3.954, 5.97, -8.407], [0.034, 5.967, -8.344], [-8.051, 6.062, -8.281], [0.072, 1.977, -8.23], [-8.039, 8.083, -7.032], [-4.035, 3.967, -7.038], [-4.016, 7.998, -7.031], [0.038, -0.034, -7.007], [0.02, 3.998, -6.982], [-9.997, 8.0, -5.698], [-2.016, 8.001, -5.726], [-6.026, 8.008, -5.741], [2.03, 3.995, -5.706], [-2.017, 4.0, -5.727], [-6.003, 10.005, -4.164], [-2.001, 6.003, -4.164], [-6.003, 6.003, -4.164], [2.001, 2.001, -4.164], [-2.001, 2.001, -4.164], [-8.004, 6.003, -2.616], [0.0, 6.003, -2.616], [-4.002, 6.003, -2.616], [-8.004, 10.005, -2.616], [0.0, 2.001, -2.616], [-8.004, 8.004, -1.308], [-4.002, 4.002, -1.308], [-4.002, 8.004, -1.308], [0.0, 0.0, -1.308], [0.0, 4.002, -1.308], [-10.005, 8.004, 0.0], [-2.001, 8.004, 0.0], [-6.003, 8.004, 0.0], [2.001, 4.002, 0.0], [-2.001, 4.002, 0.0], [-6.003, 10.005, 1.549], [-2.001, 6.003, 1.549], [-6.003, 6.003, 1.549], [2.001, 2.001, 1.549], [-2.001, 2.001, 1.549], [-8.004, 6.003, 3.098], [0.0, 6.003, 3.098], [-4.002, 6.003, 3.098], [-8.004, 10.005, 3.098], [0.0, 2.001, 3.098], [-8.004, 8.004, 4.406], [-4.002, 4.002, 4.406], [-4.002, 8.004, 4.406], [0.0, 0.0, 4.406], [0.0, 4.002, 4.406], [-9.999, 7.989, 5.699], [-2.01, 7.974, 5.731], [-6.031, 8.031, 5.754], [1.986, 4.018, 5.74], [-1.965, 3.979, 5.66], [-6.173, 5.986, 7.244], [-9.953, 9.978, 7.27], [-1.989, 5.936, 7.259], [-6.085, 10.058, 7.338], [-2.078, 2.039, 7.327], [-4.127, 5.698, 8.753], [0.048, 2.005, 8.778], [-8.039, 9.939, 8.942], [-8.12, 5.814, 8.989], [-3.091, 3.425, 9.392], [-1.079, 6.061, 9.733], [-4.887, 7.77, 10.022], [-7.473, 7.968, 10.05], [-11.172, 8.588, 10.7], [-5.845, 4.501, 10.507], [-0.302, 3.689, 10.721], [2.336, 4.984, 10.643], [-3.172, 5.832, 11.263], [-8.905, 10.311, 11.552], [-9.313, 6.617, 11.743], [0.358, 6.588, 12.084], [-3.808, 8.359, 12.333], [-6.239, 7.072, 12.44], [1.373, 4.103, 12.831], [-1.675, 4.371, 12.92], [-4.838, 4.874, 13.109], [-10.186, 8.707, 13.168], [-7.006, 9.542, 13.206], [-0.643, 1.911, 13.404], [-2.446, 6.883, 14.131], [-4.815, 9.03, 14.72], [-8.054, 8.007, 14.911], [-6.983, 11.342, 15.158], [-0.055, 4.898, 15.004], [2.105, 2.612, 14.857], [-3.213, 3.746, 14.996], [-5.795, 5.868, 15.313], [0.824, 6.043, 17.809], [-0.3, 2.612, 16.934], [-5.345, 3.911, 17.42], [-2.36, 5.034, 17.456], [-7.892, 6.42, 17.544], [-4.269, 7.38, 17.363], [-9.814, 8.839, 17.57], [-6.703, 9.259, 17.468], [2.755, 3.746, 17.539], [-0.484, 4.446, 19.975], [-1.275, 1.496, 20.148], [-2.474, 6.82, 20.167], [-3.553, 3.997, 20.225], [-4.802, 9.023, 20.123], [-5.81, 6.016, 19.926], [-7.183, 11.291, 19.944], [-8.117, 8.12, 20.137], [1.781, 2.453, 20.152]]}}], "notes_on_the_results": {"notes": ["in cells 1 and 2 the two interfaces together are rich in the semiconductor's anions, as the search could choose among a face's endings and add atoms; a real contact with fewer to draw on could have another barrier", "in all of its cells the two crystals have mixed, so the interface isn't abrupt: the barrier there is that of the mixed layer found, and not of the contact's own crystal and face, and the interface energy includes the heat of that reaction, as far as this thin cell and short search let it go", "the search could add or remove atoms at the chemical potentials given, as if from a reservoir, and the interface energy includes what that gained; had the two crystals been their only source, with pure elements left over or the alloy's proportions shifted, the same cells would give −1.94 J/m², or less if those elements reacted in turn", "along (001) this ordered alloy is a stack of pure planes, and the search tried only three of each face's four endings, so which parent compound's layer meets the contact, and a surplus of up to a plane, may come from that limit or from only a slight preference"]}, "run_times": ["structure search with the learned potential PET-MAD, 2 runs (88 to 138 atoms): 347 to 912 s each on 16 vCPUs (AMD EPYC).", "r²SCAN relaxation in our DFT code, 2 runs (88 to 138 atoms): 81 to 412 s each on 16 vCPUs (AMD EPYC, Intel Xeon).", "r²SCAN single point in our DFT code (88 atoms): 645 s on 16 vCPUs (Intel Xeon).", "r²SCAN single point in our DFT code (138 atoms): 215 s on 16 vCPUs (Intel Xeon)."]}